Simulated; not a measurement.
{"formula": "SrFeGa4", "space_group": "Pmma", "property": "Bader charges", "method": {"name": "r²SCAN, with Bader's analysis of the density", "program": "our DFT code", "known_error": "In our tests on over 100 crystals, our DFT code's and VASP's mean charges of an element differed by 0.01 e in the median, and by about 0.3 e at most, in perchlorates, where our DFT code's match a calculation with all the electrons."}, "notes": ["Sites are numbered by element in the order of the structure's list, and are given only where an element's atoms differ by 0.05 e or more.", "A Bader charge is not an oxidation state: in a salt it's usually smaller, and in an alloy it also counts how the atoms share the space.", "Our own script averages the atoms' charges, and gives any maximum of the density on a bond between two like atoms of a non-metal or metalloid to those atoms.", "Electrons between the atoms, as in an electride, count as an atom's unless the density has a maximum there.", "The remaining notes are on the crystal's structure and ground state.", "r²SCAN puts the magnetic metals Cr, Fe and Co too low in energy beside many of their compounds, so one that has been made can seem unstable, most of all where that element is among its competing phases.", "r²SCAN can give a metal moments that are too large, or that the real one lacks, and can choose the wrong order."], "structure": {"cell": {"a": 7.834, "b": 3.968, "c": 7.388}, "sites": [["Sr", "2e", 0.25, 0, 0.3887], ["Fe", "2e", 0.25, 0, 0.825], ["Ga", "2a", 0, 0, 0], ["Ga", "2f", 0.25, 0.5, 0.0536], ["Ga", "4j", 0.0691, 0.5, 0.7187]], "relaxed_in": "r²SCAN", "starting_structure": "a calculated one from the Alexandria database"}, "values": {"mean_charges_e": {"Sr": 1.33, "Fe": -0.3, "Ga": -0.26}, "charges_of_unlike_sites_e": {"Ga1": -0.05, "Ga2": -0.24, "Ga3": -0.37}, "mean_basin_volumes_Å3": {"Sr": 19.3, "Fe": 14.8, "Ga": 20.2}}, "ground_state": {"method": "r²SCAN", "program": "our DFT code", "energy_above_hull_meV_per_atom": 155, "magnetic_order": "antiferromagnetic"}, "run_times": {"this_property": ["Our DFT code, r²SCAN single point with Bader charges (24 atoms, 200 k-points, spin-polarised): 53 s on 16 vCPUs (AMD EPYC)."]}}